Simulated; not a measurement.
{"formula": "Ca3SnO", "space_group": "Pm-3m", "property": "core-level shift in X-ray photoemission", "of": {"line": "Ca 2p", "reference": "calcium, in space group 225"}, "method": {"name": "r²SCAN without spin–orbit coupling, with a core electron taken out of one atom in a supercell of 40 atoms, and the valence electrons relaxed (ΔSCF). Our own script subtracts the reference crystal's result", "program": "VASP 6.6.1, with our DFT code and pydefect 0.10.1 for a charged supercell's images", "known_error": "In our tests on 16 lines of oxides with a gap, 11 shifts were 0.4 to 1.5 eV above the measured ones, by 1.1 on average, and the others, which were Ti's and those of the narrow-gap Bi₂O₂Se, were up to 0.8 below them."}, "notes": ["The hole leaves the supercell charged. The screening part includes a correction of +0.11 eV for its periodic images, with the electrons' permittivity of 20.1 that our DFT code gives in r²SCAN.", "Counted from the valence band's top, as the known error's measurements of such crystals are too, a shift tells as much of that top as of the atom's charge. Counted from the Fermi level, as most spectra are, the line would lie higher by up to that top's real distance from the conduction band. The top is r²SCAN's, whose error differs between kinds of state, so a small shift between two crystals with unlike tops may be the functional's.", "A positive shift is a higher binding energy than the reference's. The initial-state part is from the level's depth in the ground state, and the screening part is positive where the hole is screened less well than in the reference. Satellites, vibrations and surfaces are left out.", "The level's depth is from the crystal's own cell, and the screening part from two runs of the supercell with the same settings, with the hole and without. There the hole's atom is a species of its own, and the others may have softer PAW files.", "The reference was calculated at its measured structure.", "The remaining notes are on the crystal's structure and ground state.", "With spin–orbit coupling a gap in r²SCAN is usually too narrow, so it needn't be nearer the real one than the gap without."], "caution": "Some of these results are doubtful; see the notes after them.", "values": {"binding_energy_from_the_valence_band_top_eV": 346.06, "binding_energy_shift_eV": -0.14, "initial_state_part_eV": -0.86, "screening_part_eV": 0.72, "counted_from": "the valence band's top", "reference_counted_from": "the Fermi level"}, "structure": {"cell": {"a": 4.817}, "sites": [["Ca", "3c", 0, 0.5, 0.5], ["Sn", "1a", 0, 0, 0], ["O", "1b", 0.5, 0.5, 0.5]], "relaxed_in": "r²SCAN", "starting_structure": "a measured one from the Crystallography Open Database"}, "ground_state": {"method": "r²SCAN", "program": "our DFT code", "energy_above_hull_meV_per_atom": 0, "magnetic_order": "none"}, "notes_on_the_results": {"notes": ["In r²SCAN, whose gaps are usually too narrow, the hole pulls an empty level down to the valence band, and 0.1 electrons fall into it. That makes the energy less sure than usual. If a real hole does so too, its line has satellites, and this is the energy of its best screened part.", "The remaining notes are on the crystal's structure and ground state.", "In r²SCAN, a gap as narrow as this crystal's is often half the real one, or less."]}, "run_times": {"this_property": ["Our DFT code, r²SCAN DFPT permittivity and Born charges with their ground state (5 atoms, 250 k-points, 4,394-point k-mesh for the density and further k-points of its own for the field's response): 62 s on 4 vCPUs (AMD EPYC).", "pydefect, image-charge correction: 2 s on 4 vCPUs (AMD EPYC).", "Its runs, timed or not, include those on its reference."]}}